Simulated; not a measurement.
{"formula": "BaSr3Ag", "space_group": "Pm-3m", "property": "optical response and colour of a metal", "method": {"name": "r²SCAN", "program": "dft", "known_error": "In our tests on 21 metals, its reflectance near 633 nm missed the measured one by 4 percentage points in the median, but by 19 to 28 in copper, TiN and AuAl₂, and in an earlier test by 38 in VN."}, "notes": ["The spectrum is that of independent particles, without local fields or spin–orbit coupling. The free electrons' damping isn't calculated, but taken as 0.1 eV. The transitions between bands are smeared by 0.1 eV, and their lifetimes, which would smooth peaks and dips, are left out.", "A reflectance is a flat surface's at normal incidence, and the colour is that of its mirror reflection in daylight. They and ε are means over polarisations. The film is free-standing and has that mean ε, and the sunlight is AM1.5G. The sphere is far smaller than the wavelength, and a value for a range is a mean over photon energy. The dip is the lowest clear local minimum from 390 to 750 nm, and its place is only rough.", "r²SCAN puts the filled d bands of Ag too high, so any transitions from them begin too low, in a true metal by some tenths of an eV. These are the figures of the magnetic order that is given, and can change much with that order. The plasma energy and colour can be far off if the moments are false.", "The lowest plasmon is taken as the first energy at which ε₁ rises through zero with an ε₂ under 2, or under 5 if that zero is sharp. The strongest peak of energy loss can lie far higher."], "caution": "The crystal's structure or ground state is in some doubt; see the notes after the results.", "values": {"unscreened_plasma_energy_of_free_electrons_eV": 2.57, "lowest_plasmon_eV": 4.17, "interband_onset_eV": null, "width_of_clear_window_above_plasmon_eV": 0.0, "reflectance_percent": {"450 nm": 43, "550 nm": 59, "633 nm": 54, "650 nm": 55}, "permittivity_at_633_nm": {"ε1": -4.5, "ε2": 7.6}, "dip_in_reflectance": {"wavelength_nm": 450, "reflectance_percent": 43}, "interband_ε2": {"0.5 eV": 47, "0.75 eV": 30, "1 eV": 25, "1.25 eV": 18, "1.5 eV": 11, "2 eV": 7.5, "3 eV": 3.8, "5 eV": 1.6}, "plasmonic_quality_−ε1/ε2_at_633_nm": 0.6, "colour_CIELAB": {"L*": 81, "a*": -10, "b*": 11, "C*": 15}, "sunlight_absorbed_by_an_opaque_piece_percent": 40, "daylight_through_a_10_nm_film_percent": 52, "absorption_of_a_small_sphere_in_water_um2_per_um3": {"400 to 700 nm": 55, "700 to 1350 nm": 9.6}, "mean_interband_ε2_from_800_to_2500_nm": 24}, "structure": {"cell": {"a": 6.351}, "sites": [["Ba", "1a", 0, 0, 0], ["Sr", "3c", 0, 0.5, 0.5], ["Ag", "1b", 0.5, 0.5, 0.5]], "relaxed_in": "r²SCAN", "starting_structure": "a calculated one from the Alexandria database"}, "ground_state": {"method": "r²SCAN", "program": "dft", "energy_above_hull_meV_per_atom": 30, "magnetic_order": "ferromagnetic"}, "notes_on_the_results": {"notes": ["With the transitions between bands, the lowest plasmon lies at 4.17 eV, where the mean ε₁ rises through zero and ε₂, with the free electrons' part, is 1.4.", "Up to 8 eV, the mean ε₂ of the transitions between bands has local peaks of 4.1 at 2.9 eV and 2.0 at 5.8 eV. It is already over 1 at 0.3 eV, the lowest energy that is looked at, so no onset is given. It is over 1 at the plasmon, so no clear window, in which it would stay under 1, opens there.", "Between 0.5 and 5 eV, a small sphere of it in water absorbs with its most prominent peak at 3.36 eV, where its cross-section for each volume is 143 μm² per μm³ and ε is −2.5 + 2.0i. The sphere's plasmon needs ε₁ near −3.5 and a small ε₂.", "The remaining notes are on the crystal's structure and ground state.", "Another structure of this formula, one from Alexandria in space group Cm, lies 17 meV per atom below the crystal.", "DFT often gives a metal weak moments that the real one lacks, so this one's may not be real."]}, "run_times": {"this_property": ["r²SCAN single point with independent-particle optics (5 atoms, 500 k-points, 117 bands, k·p interpolation between the k-points, spin-polarised): 91 s on 4 vCPUs (AMD EPYC)."]}}